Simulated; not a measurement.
{"formula": "Fr2NaRh3F12", "space_group": "R-3m", "property": "spin–orbit splittings at the band edges", "method": {"name": "r²SCAN with spin–orbit coupling", "program": "dft", "known_error": "In our tests on 11 semiconductors with no atom heavier than tellurium, r²SCAN's split-off energies were typically 5% under the measured ones (in Carrier and Wei, arXiv:cond-mat/0403409), while its gaps are usually too narrow, and its spin splittings have had only one test against measurement (Sakano et al., arXiv:1205.3005)."}, "notes": ["The bands, and so the gap, were made self-consistent with spin–orbit coupling, with no atom moved.", "The crystal has an inversion, which with time reversal keeps every level twofold, so no band's spins are split.", "Coordinates of k are in the reciprocal axes of the conventional cell.", "The remaining notes are on the crystal's structure and ground state.", "Nearly all the compounds of Fr from which the hull is built are copies of like elements' compounds, so a missing competing phase is likelier than usual.", "In our tests on compounds of Rh, Ir, Pd, Pt or Au with oxygen or a halogen, the gap in r²SCAN was typically 30 to 50% narrower than HSE06's, which may itself be too wide.", "With spin–orbit coupling a gap in r²SCAN is usually too narrow, so it needn't be nearer the real one than the gap without."], "structure": {"cell": {"a": 7.369, "c": 19.191}, "sites": [["Fr", "6c", 0, 0, 0.373], ["Na", "3a", 0, 0, 0], ["Rh", "9d", 0.5, 0, 0.5], ["F", "18h", 0.1362, 0.8638, 0.1829], ["F", "18h", 0.1464, 0.8536, 0.9347]], "relaxed_in": "r²SCAN", "starting_structure": "a guess, made by putting other elements into another crystal's structure, with its cell estimated from like compounds, by learned potentials and a fit to DFT's volumes"}, "values": {"r²SCAN_gap_without_the_coupling_eV": 1.52, "r²SCAN_gap_with_the_coupling_eV": 1.39, "valence_top_at": "zone-boundary point k = (0, 0, 1.5)", "conduction_bottom_at": "Γ", "valence_spin_splitting_meV": 0, "valence_spin_splitting_coefficient_α_eV_Å": 0, "conduction_spin_splitting_meV": 0, "conduction_spin_splitting_coefficient_α_eV_Å": 0}, "ground_state": {"method": "r²SCAN", "program": "dft", "energy_above_hull_meV_per_atom": 0, "magnetic_order": "none"}, "notes_on_the_results": {"notes": ["Without the coupling, neither edge is a threefold level that lies clear of the other bands, so no split-off energy is given."]}, "run_times": {"this_property": ["r²SCAN+SOC single point with band energies (18 atoms, 3×3×3 k-mesh, with a search for the band edges over many further k-points): 3.4 min on 16 vCPUs (Intel Xeon)."]}}